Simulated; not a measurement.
{"formula": "Ti2WGe2", "space_group": "P4/mbm", "property": "plasma frequency and Fermi velocity", "method": {"name": "r²SCAN", "program": "The DFT code and BoltzTraP2 26.3.1", "known_error": "In our tests on 28 metals, its plasma frequencies missed the measured ones by 13% in the median and were mostly too high, most of all in the magnets Fe and FeSn, at 1.7 and 2.6 times the measured."}, "notes": ["BoltzTraP2 interpolated the bands from 858 irreducible k-points. The sums over the Fermi surface are at 300 K, without spin–orbit coupling. The plasma frequency is Drude's, unscreened. All electrons are taken to have one mean free path λ, which isn't calculated. Correlations that make electrons heavier are left out."], "structure": {"cell": {"a": 6.638, "c": 3.511}, "sites": [["Ti", "4g", 0.171, 0.671, 0], ["W", "2b", 0, 0, 0.5], ["Ge", "4h", 0.3676, 0.8676, 0.5]], "relaxed_in": "r²SCAN", "starting_structure": "a calculated one from the Alexandria database"}, "values": {"plasma_frequency_eV": 2.42, "rms_fermi_velocity_1e5_m_per_s": 3.4, "resistivity_times_mean_free_path_1e-16_ohm_m2": 30.1, "lowest_plasma_frequency_eV": 2.37, "highest_plasma_frequency_eV": 2.45, "resistivity_times_mean_free_path_along_best_axis_1e-16_ohm_m2": 29.1, "resistivity_times_mean_free_path_along_worst_axis_1e-16_ohm_m2": 30.6}, "ground_state": {"method": "r²SCAN", "program": "dft", "energy_above_hull_meV_per_atom": 30, "magnetic_order": "none"}, "notes_on_the_results": {"notes": ["The plasma frequency is 2.45 eV in the ab plane and 2.37 along c, with a root mean square of 2.42. On their own k-mesh, these sums have 0.30 states per eV and atom at the Fermi level.", "The resistivity times λ is 30.6 × 10⁻¹⁶ Ω m² in the ab plane and 29.1 along c, with a harmonic mean of 30.1."]}, "run_times": {"this_property": ["r²SCAN single point with band energies (10 atoms, 300 k-points, bands at 60 k-points): 16 s on 4 vCPUs (AMD EPYC).", "r²SCAN single point with band energies, 6 runs (10 atoms, 300 k-points): from 8 s (bands at 140 k-points) to 31 s (bands at 858 k-points) on 16 vCPUs, summing to 99 s.", "BoltzTraP2, band interpolation and Boltzmann transport, 4 runs (10 atoms, 7 bands): from 4 s (60 irreducible k-points) to 9 s (858 irreducible k-points) on 4 vCPUs (AMD EPYC), summing to 21 s.", "Together these used 29 vCPU-minutes."]}}